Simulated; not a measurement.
{"material": "amorphous SiO₂/largely crystalline HfO₂ with an oxide layer of 75% Sn and 25% Ga", "family": "dipole layers between amorphous silica and largely crystalline hafnia", "design": {"dopant": "Sn", "codopant": "Ga", "share": 25}, "added_cations_1e14_per_cm2": {"Ga": 1.81, "Sn": 5.44}, "method": "Learned potentials made this structure. NEP89 quenched the two films, and PET-MAD relaxed them, and then, with every mass set to 25 u, melted the middle of the stack at 5000 K, held it at 3200 K for 4.5 ps, cooled it to 1400 K in 9 ps and then to 100 K, and relaxed it. r²SCAN at 500 eV (PAW, Γ point, dipole correction) then relaxed it for up to 12 steps, towards 0.12 eV/Å. Atoms tagged 0 stayed where the potentials put them, and those tagged 2 moved as one body. The undoped stacks' and crystalline oxides' values were calculated beforehand in the DFT code, with the same PAW files. A threshold shift is the vacuum step of a blank, which is the same stack with a layer of HfO₂, less this stack's.", "check_against_measurements": "This method missed its check: for six elements, differences between mean shifts were 0.32 V off, where 0.25 was allowed and predicting no change gives 0.44. That supports a large change's direction, and not its size. The other quantities are unchecked. No measured shift was compared for Ga. No measured shift was compared for Sn.", "limits": "There is no silicon channel, gate metal or fixed charge, and the layer was put at the interface by hand. The potentials have no explicit long-range electrostatics. PET-MAD's energies favour large dipoles more than r²SCAN's do, so it probably exaggerates differences between layers. The slab's free faces can set its gap. The melt's height is fixed by an assumed volume for each oxide, which the added thickness mostly repeats.", "note": "This is one small glass. Its step scatters from glass to glass by 0.6 to 1.2 V, depending on the layer, so only the mean of many is a prediction. A state's shares are as the DFT code divides it among the atoms, and another division would give other shares.", "zero_of_the_shifts": "The blank only adds HfO₂ to HfO₂, which should shift nothing, yet its vacuum step lies 0.26 ± 0.05 V from that of the stack with no layer, for an unknown cause. So the zero of these shifts is unsure by about that much, and those from the blank were mostly more negative than the measured ones.", "threshold_shift_of_all_cells_V": {"mean": 0.114, "standard_error": 0.069, "cells": 120, "mean_from_the_stack_with_no_layer": 0.375}, "r2SCAN": {"vacuum_step_hafnia_less_silica_eV": -2.467, "slab_gap_eV": 2.962, "highest_filled_state_shares": {"O": 0.96, "Si": 0.03, "Hf": 0.0, "Ga": 0.0, "Sn": 0.01}, "lowest_empty_state_shares": {"O": 0.56, "Si": 0.02, "Hf": 0.11, "Ga": 0.01, "Sn": 0.3}, "threshold_shift_V": 0.923, "largest_force_left_eV_per_angstrom": 0.107, "dopants": {"Ga": {"effective_coordination_number": 4.35, "oxygen_bond_angstrom": 1.88, "share_of_its_oxygens_on_Si": 0.12, "share_of_its_oxygens_on_Hf": 0.88}, "Sn": {"effective_coordination_number": 4.67, "oxygen_bond_angstrom": 2.017, "share_of_its_oxygens_on_Si": 0.52, "share_of_its_oxygens_on_Hf": 0.4}}, "Si_O_Si_bridges": 40, "oxygens_on_one_Si": 16, "O_O_bonds": 0}, "structure_from_the_learned_potentials": {"cell_angstrom": [10.5, 10.5, 29.0], "elements": "O Si Si Si O O O Si O O O O O O O Si O O Si Si O O Si O O Si O O Si O Si O Si O Si O O O Si O O O O O Si Si O O O Si O O O O Si O O Si O O O O O Si O Si O Si Si Si O O O O O Hf O Hf O O Hf Hf Hf Hf Hf O O O Hf O O O O Hf O Hf O O O O O O O O O O O O O Hf O Hf Hf O Hf Hf O O O O Hf Hf O O O Hf O O Hf O Hf Hf Hf O O O Hf O O O O Hf O O O Ga O O O O Sn Sn O O Sn Sn O O O O O O Ga O Sn Sn O", "tags": "11101010011010101100010010001110100001111110111101101010100001010011101011112111111121212122222122121222122212212221111121112221112222112212212111111111111111111111111", "positions_angstrom": [[10.364, 3.429, 17.685], [5.96, 9.786, 10.047], [10.088, 7.658, 15.809], [6.634, 8.382, 7.34], [5.411, 10.187, 19.623], [3.826, 2.789, 8.655], [9.657, 0.424, 11.54], [9.465, 2.589, 8.108], [0.504, 2.255, 7.644], [8.177, 6.537, 9.821], [2.641, 6.968, 11.189], [0.215, 10.23, 7.601], [7.049, 0.167, 10.833], [9.564, 5.928, 5.92], [5.3, 8.926, 11.31], [0.152, 10.073, 5.966], [0.729, 2.51, 11.678], [4.78, 0.257, 9.442], [8.408, 1.641, 5.671], [4.251, 2.934, 7.115], [5.741, 6.997, 7.342], [2.969, 0.54, 14.458], [5.97, 5.375, 7.263], [7.142, 5.053, 6.199], [5.772, 2.464, 10.333], [5.689, 0.572, 5.933], [8.088, 7.968, 6.797], [10.138, 7.206, 8.231], [10.426, 1.516, 10.695], [2.877, 2.77, 13.176], [6.885, 5.585, 10.065], [8.391, 1.663, 7.306], [1.567, 5.782, 11.386], [6.766, 9.087, 8.782], [2.854, 0.858, 5.979], [1.548, 0.157, 5.306], [4.211, 0.313, 5.263], [1.077, 0.78, 9.803], [9.721, 7.052, 9.8], [5.065, 1.027, 12.859], [5.612, 6.306, 10.711], [9.823, 8.4, 10.705], [0.282, 5.984, 10.422], [4.683, 4.481, 6.816], [10.255, 5.345, 13.879], [3.911, 1.649, 13.77], [1.122, 8.359, 15.809], [9.41, 2.314, 9.704], [3.076, 2.492, 6.054], [6.457, 3.209, 11.547], [9.13, 4.502, 13.059], [6.43, 4.784, 8.698], [8.312, 9.18, 12.832], [9.149, 4.119, 7.711], [8.399, 3.175, 13.661], [2.651, 0.53, 7.589], [3.296, 8.103, 13.666], [9.586, 7.378, 6.697], [9.504, 0.503, 5.272], [8.792, 3.213, 5.272], [6.974, 1.133, 5.082], [2.38, 4.404, 11.068], [6.045, 9.573, 6.427], [4.402, 1.796, 9.805], [5.433, 1.809, 6.969], [8.686, 4.574, 6.217], [9.81, 6.807, 14.452], [9.692, 9.367, 12.018], [2.302, 2.917, 11.678], [1.196, 0.878, 8.223], [6.86, 0.057, 14.739], [10.424, 8.464, 5.8], [8.386, 2.517, 20.226], [5.306, 3.788, 12.517], [1.329, 7.499, 20.31], [10.393, 6.727, 19.078], [10.236, 1.245, 22.103], [3.178, 7.05, 19.473], [6.54, 8.829, 17.681], [1.596, 5.7, 18.601], [5.231, 5.145, 18.023], [10.32, 2.927, 19.528], [9.746, 9.821, 20.017], [6.466, 1.428, 19.309], [6.736, 5.024, 23.491], [4.124, 5.209, 19.776], [4.987, 8.976, 23.856], [4.935, 7.711, 20.297], [4.987, 7.608, 22.385], [8.952, 8.745, 16.072], [3.231, 3.773, 21.905], [6.735, 6.492, 22.097], [10.239, 3.773, 21.908], [10.235, 5.022, 23.494], [3.233, 1.244, 22.1], [10.307, 2.146, 15.988], [4.983, 3.726, 23.856], [1.488, 8.972, 23.857], [9.398, 5.003, 19.633], [10.234, 6.492, 22.101], [5.344, 5.397, 16.019], [1.488, 3.726, 23.868], [1.485, 0.915, 23.918], [8.485, 0.919, 23.917], [4.915, 2.355, 20.279], [8.482, 6.17, 23.915], [6.742, 3.771, 21.908], [4.986, 0.917, 23.91], [8.682, 7.853, 20.188], [4.986, 2.358, 22.384], [6.743, 9.021, 21.902], [4.599, 9.803, 17.722], [1.485, 7.607, 22.382], [1.484, 6.169, 23.915], [8.486, 7.609, 22.383], [6.686, 8.496, 19.644], [1.02, 5.619, 12.917], [4.153, 6.852, 17.715], [4.524, 2.577, 15.072], [10.446, 8.805, 18.474], [10.236, 10.269, 23.488], [1.311, 4.867, 16.704], [8.808, 1.203, 16.929], [6.592, 3.604, 18.646], [3.237, 6.493, 22.101], [6.738, 10.272, 23.487], [10.238, 9.022, 21.901], [7.929, 10.371, 19.625], [7.482, 4.627, 20.041], [6.732, 6.194, 19.084], [1.485, 2.36, 22.392], [8.488, 2.362, 22.39], [3.235, 10.269, 23.487], [8.491, 3.727, 23.866], [0.286, 0.812, 19.12], [3.802, 3.59, 17.913], [3.234, 5.021, 23.492], [6.739, 1.243, 22.097], [7.534, 2.328, 12.49], [4.987, 6.169, 23.918], [8.489, 8.976, 23.858], [7.634, 10.21, 16.44], [3.235, 9.021, 21.9], [2.818, 8.969, 18.539], [4.242, 8.923, 15.985], [3.424, 2.34, 16.612], [3.206, 1.855, 10.876], [0.005, 4.42, 15.193], [1.79, 2.952, 16.153], [7.325, 3.691, 14.756], [1.907, 9.419, 14.274], [1.385, 10.079, 17.664], [9.409, 2.082, 14.238], [3.151, 0.753, 17.48], [4.053, 7.07, 15.397], [6.889, 0.11, 12.792], [0.52, 9.21, 12.944], [1.685, 2.856, 20.187], [0.771, 0.382, 15.967], [7.402, 4.387, 11.021], [5.994, 0.906, 17.446], [5.008, 6.27, 13.694], [3.431, 3.479, 19.882], [10.24, 6.523, 17.024], [4.411, 7.269, 11.976], [5.522, 4.348, 14.364], [2.576, 5.803, 15.618]]}, "structure_after_r2SCAN": {"cell_angstrom": [10.5, 10.5, 29.0], "elements": "O Si Si Si O O O Si O O O O O O O Si O O Si Si O O Si O O Si O O Si O Si O Si O Si O O O Si O O O O O Si Si O O O Si O O O O Si O O Si O O O O O Si O Si O Si Si Si O O O O O Hf O Hf O O Hf Hf Hf Hf Hf O O O Hf O O O O Hf O Hf O O O O O O O O O O O O O Hf O Hf Hf O Hf Hf O O O O Hf Hf O O O Hf O O Hf O Hf Hf Hf O O O Hf O O O O Hf O O O Ga O O O O Sn Sn O O Sn Sn O O O O O O Ga O Sn Sn O", "tags": "11101010011010101100010010001110100001111110111101101010100001010011101011112111111121212122222122121222122212212221111121112221112222112212212111111111111111111111111", "positions_angstrom": [[10.622, 3.404, 17.71], [5.976, 9.775, 10.048], [10.324, 7.626, 15.845], [6.634, 8.382, 7.34], [5.744, 10.145, 19.627], [3.826, 2.789, 8.655], [9.706, 0.39, 11.546], [9.465, 2.589, 8.108], [0.504, 2.255, 7.644], [8.239, 6.5, 9.842], [2.731, 6.913, 11.215], [0.215, 10.23, 7.601], [7.096, 0.124, 10.832], [9.564, 5.928, 5.92], [5.283, 8.899, 11.264], [0.152, 10.073, 5.966], [0.786, 2.465, 11.7], [4.825, 0.264, 9.424], [8.408, 1.641, 5.671], [4.251, 2.934, 7.115], [5.741, 6.997, 7.342], [3.159, 0.451, 14.451], [5.97, 5.375, 7.263], [7.142, 5.053, 6.199], [5.819, 2.45, 10.338], [5.689, 0.572, 5.933], [8.088, 7.968, 6.797], [10.138, 7.206, 8.231], [10.461, 1.503, 10.697], [2.967, 2.694, 13.189], [6.952, 5.541, 10.063], [8.391, 1.663, 7.306], [1.65, 5.731, 11.376], [6.766, 9.087, 8.782], [2.854, 0.858, 5.979], [1.548, 0.157, 5.306], [4.211, 0.313, 5.263], [1.104, 0.77, 9.803], [9.784, 7.004, 9.801], [5.222, 0.986, 12.874], [5.696, 6.242, 10.758], [9.922, 8.349, 10.71], [0.369, 5.943, 10.407], [4.683, 4.481, 6.816], [10.399, 5.305, 13.91], [4.051, 1.606, 13.761], [1.355, 8.309, 15.794], [9.438, 2.303, 9.713], [3.076, 2.492, 6.054], [6.564, 3.161, 11.539], [9.253, 4.474, 13.114], [6.43, 4.784, 8.698], [8.406, 9.111, 12.816], [9.149, 4.119, 7.711], [8.547, 3.118, 13.679], [2.651, 0.53, 7.589], [3.441, 8.065, 13.704], [9.586, 7.378, 6.697], [9.504, 0.503, 5.272], [8.792, 3.213, 5.272], [6.974, 1.133, 5.082], [2.45, 4.343, 11.084], [6.045, 9.573, 6.427], [4.445, 1.794, 9.79], [5.433, 1.809, 6.969], [8.686, 4.574, 6.217], [9.974, 6.758, 14.519], [9.786, 9.324, 12.004], [2.365, 2.857, 11.695], [1.196, 0.878, 8.223], [7.169, 0.15, 14.733], [10.424, 8.464, 5.8], [8.752, 2.489, 20.256], [5.432, 3.734, 12.538], [1.686, 7.454, 20.335], [10.728, 6.709, 19.106], [10.601, 1.206, 22.124], [3.523, 7.001, 19.486], [6.882, 8.797, 17.711], [1.902, 5.661, 18.596], [5.567, 5.093, 18.01], [10.66, 2.949, 19.561], [10.085, 9.812, 20.048], [6.812, 1.373, 19.295], [7.101, 4.986, 23.513], [4.463, 5.16, 19.776], [5.352, 8.938, 23.878], [5.279, 7.671, 20.311], [5.352, 7.57, 22.407], [9.224, 8.746, 16.102], [3.597, 3.735, 21.927], [7.101, 6.453, 22.118], [10.604, 3.735, 21.93], [10.6, 4.984, 23.516], [3.599, 1.206, 22.122], [10.538, 2.124, 16.009], [5.348, 3.688, 23.878], [1.854, 8.934, 23.879], [9.73, 4.982, 19.674], [10.6, 6.454, 22.123], [5.6, 5.372, 16.015], [1.853, 3.687, 23.89], [1.85, 0.877, 23.94], [8.851, 0.88, 23.938], [5.28, 2.316, 20.303], [8.847, 6.132, 23.937], [7.108, 3.733, 21.93], [5.352, 0.878, 23.932], [9.043, 7.828, 20.214], [5.352, 2.319, 22.406], [7.108, 8.982, 21.924], [4.914, 9.736, 17.727], [1.85, 7.569, 22.404], [1.85, 6.131, 23.937], [8.852, 7.571, 22.405], [7.034, 8.452, 19.65], [1.129, 5.59, 12.918], [4.487, 6.822, 17.738], [4.683, 2.548, 15.043], [10.778, 8.789, 18.508], [10.601, 10.231, 23.51], [1.551, 4.841, 16.706], [9.061, 1.195, 16.995], [6.937, 3.562, 18.661], [3.603, 6.455, 22.122], [7.103, 10.234, 23.509], [10.603, 8.983, 21.923], [8.273, 10.343, 19.646], [7.809, 4.592, 20.051], [7.07, 6.152, 19.09], [1.85, 2.322, 22.414], [8.853, 2.323, 22.411], [3.6, 10.23, 23.509], [8.856, 3.689, 23.888], [0.629, 0.792, 19.142], [4.169, 3.518, 17.928], [3.6, 4.983, 23.514], [7.105, 1.205, 22.119], [7.678, 2.295, 12.483], [5.353, 6.131, 23.94], [8.854, 8.937, 23.88], [7.904, 10.212, 16.43], [3.6, 8.982, 21.922], [3.121, 8.914, 18.501], [4.72, 8.859, 15.968], [3.695, 2.302, 16.63], [3.268, 1.803, 10.885], [0.234, 4.377, 15.209], [2.047, 2.921, 16.223], [7.467, 3.613, 14.774], [2.03, 9.382, 14.234], [1.684, 10.082, 17.689], [9.584, 2.061, 14.279], [3.451, 0.693, 17.465], [4.3, 7.05, 15.4], [7.065, 0.12, 12.784], [0.625, 9.2, 12.93], [2.04, 2.824, 20.204], [1.004, 0.352, 16.003], [7.5, 4.332, 10.993], [6.274, 0.865, 17.45], [5.178, 6.242, 13.683], [3.788, 3.422, 19.884], [10.499, 6.506, 17.068], [4.501, 7.233, 11.981], [5.692, 4.32, 14.359], [2.847, 5.764, 15.643]]}, "run_times": ["melt and quench of 2 cells with the learned potential PET-MAD, 64 runs (167 atoms): 2,105 to 6,058 s each on 4 vCPUs (AMD EPYC, Intel Xeon).", "r²SCAN relaxation, 128 runs (167 atoms): 113 to 1,350 s each on 16 vCPUs (AMD EPYC, Intel Xeon).", "HSE06 single point, 4 runs (167 atoms): 551 to 1,048 s each on 16 vCPUs (Intel Xeon)."]}